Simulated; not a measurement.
{"formula": "K2Fe2CrSe4", "space_group": "C2/m", "property": "effective masses", "method": {"name": "r²SCAN without spin–orbit coupling or phonons, as the bare bands' conductivity masses, averaged over each edge's carriers at 300 K", "program": "The DFT code and BoltzTraP2 26.3.1"}, "notes": ["A carrier's mass is the harmonic mean over directions.", "The distance to the next band is the least at one k-point, among the states within 0.1 eV of the edge.", "The moments are held in their order, which a real crystal may have lost at 300 K. Another order, even of nearly the same energy, can halve or double a heavy mass.", "Values are capped at 50 mₑ. A heavier mass is only rough, and the interpolation's noise can make it far too light.", "The remaining notes are on the crystal's structure and ground state.", "r²SCAN's large moments can open a gap in a chalcogenide or pnictide of Fe, Co or Ni that is really a metal, as FeSe is, though a real gap may also be over twice as wide.", "r²SCAN can choose the wrong magnetic order, or give one to a crystal that really has none.", "r²SCAN puts the magnetic metals Cr, Fe and Co too low in energy beside many of their compounds, so this crystal's energy above the hull may be too high."], "caution": "Some of these results are doubtful; see the notes after them.", "values": {"electron_mass_mₑ": 4.5, "electron_masses_by_direction_mₑ": {"along b": 1.6, "along a": 19, "normal to the ab plane": "over 50"}, "electron_density_of_states_mass_mₑ": 8.9, "effective_density_of_conduction_states_at_300_K_per_cm3": 6.7e+20, "distance_to_the_next_conduction_band_of_its_spin_eV": 0.14, "hole_mass_mₑ": 0.96, "hole_masses_by_direction_mₑ": {"along a": 0.35, "along b": 3.4, "normal to the ab plane": "over 50"}, "hole_density_of_states_mass_mₑ": 2.4, "effective_density_of_valence_states_at_300_K_per_cm3": 9.1e+19, "distance_to_the_next_valence_band_of_its_spin_eV": 0.07}, "structure": {"cell": {"a": 15.052, "b": 3.826, "c": 7.741, "beta": 108.4}, "sites": [["K", "4i", 0.1236, 0, 0.5408], ["Fe", "4i", 0.3142, 0, 0.0081], ["Cr", "2a", 0, 0, 0], ["Se", "4i", 0.2069, 0, 0.201], ["Se", "4i", 0.4766, 0, 0.2095]], "relaxed_in": "r²SCAN", "starting_structure": "a calculated one from the Alexandria database"}, "ground_state": {"method": "r²SCAN", "program": "dft", "energy_above_hull_meV_per_atom": 41, "magnetic_order": "antiferromagnetic", "kind_of_order_is_decided_in_this_method": false}, "notes_on_the_results": {"notes": ["Electrons: 1.64 mₑ along b, 19.4 along a and over 2000 normal to the ab plane, with a harmonic mean of 4.52. Their density-of-states mass, with all bands and valleys, is 8.90 mₑ. At the edge's own wavevector, the next band of its spin lies 0.48 eV higher. Among the states within 0.1 eV of the edge, that vertical distance falls to about 0.14 eV.", "Holes: 0.35 mₑ along a, 3.44 along b and 120 normal to the ab plane, with a harmonic mean of 0.96. Their density-of-states mass, with all bands and valleys, is 2.37 mₑ. At the edge's own wavevector, the next band of its spin lies 0.15 eV lower. Among the states within 0.1 eV of the edge, that vertical distance falls to about 0.07 eV.", "HSE06 puts a band edge in another valley, so the masses may differ from these.", "The gap of these bands, 0.26 eV, is well under HSE06's, 1.53, but HSE06 can overstate the gaps of such compounds, so either may be the nearer.", "The real crystal may be a metal, without these band edges.", "The magnetic cell is twice as large as the crystal's primitive cell. That folds the bands, so the next band can be the same one, brought from another wavevector.", "The remaining notes are on the crystal's structure and ground state.", "The magnetic order is undecided, since the lowest states are too close to rank with confidence."], "on_the_method": {"known_error": "We have no test on magnets or on bands as narrow as its electrons', whose masses depend strongly on the functional, and whose real carriers often hop as small polarons."}}, "run_times": {"this_property": ["r²SCAN single point with band energies, 7 runs (18 atoms, 120 k-points, spin-polarised): from 15 s (bands at 1 k-point) to 1.8 min (bands at 266 k-points) on 16 vCPUs, summing to 6.3 min.", "BoltzTraP2, band interpolation and Boltzmann transport (18 atoms, 10 bands, 823 irreducible k-points): 28 s on 4 vCPUs (AMD EPYC).", "Together these used 1.7 vCPU-hours."]}}